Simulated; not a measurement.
{"formula": "ZnNiSnO4", "space_group": "Imma", "property": "band gap and magnetic moments under pressure", "method": {"name": "r²SCAN+U (U = 2.4 eV on Ni), from cells of slightly less and more volume with the shape and atoms relaxed, at 0 K", "program": "dft", "known_error": "In our tests of r²SCAN on nine mostly stiff crystals without moments, the gap's dE/d ln V was on average 1.0 eV from the measured one and its dE/dP 7 meV per GPa, though a soft crystal's error per GPa can be many times that, and those tests say nothing of a magnet's slopes."}, "notes": ["The slopes leave out spin–orbit coupling, which can change them.", "The remaining notes are on the crystal's structure and ground state.", "In our tests on oxides of divalent Mn or Ni, the gap in r²SCAN with a U was mostly too narrow, by up to 1.8 eV.", "r²SCAN+U can choose the wrong magnetic order, or give one to a crystal that really has none."], "structure": {"cell": {"a": 5.98, "b": 6.229, "c": 8.556}, "sites": [["Zn", "4e", 0, 0.25, 0.6385], ["Ni", "4c", 0.25, 0.25, 0.25], ["Sn", "4a", 0, 0, 0], ["O", "8h", 0, 0.0183, 0.2373], ["O", "8i", 0.2336, 0.25, 0.0042]], "relaxed_in": "r²SCAN+U (U = 2.4 eV on Ni)", "starting_structure": "a calculated one from the Alexandria database"}, "values": {"gap_slope_with_pressure_meV_per_GPa": 17.9, "gap_slope_with_log_volume_eV": -3.0, "least_direct_gap_slope_with_log_volume_eV": -3.0, "log_moment_slope_with_log_volume": 0.01, "hydrostatic_bulk_modulus_GPa": 168}, "ground_state": {"method": "r²SCAN+U", "program": "dft", "energy_above_hull_meV_per_atom": 7, "band_gap_eV": 1.56, "band_gap_with_spin_orbit_eV": 1.56, "magnetic_order": "antiferromagnetic"}, "notes_on_the_results": {"notes": ["With 2% less and more volume (steps of 0.02 in ln V), and the shape and atoms relaxed, in the same magnetic order, the pressure changes by +3.50 and −3.20 GPa, which is a bulk modulus of 168 GPa. Each 1% of volume changes a by 0.41%, b by 0.25% and c by 0.34%.", "The r²SCAN+U gap changes by +60 meV when squeezed and by −60 meV when stretched, so dE/d ln V is −3.00 eV and dE/dP is 17.9 meV per GPa.", "The gap stays direct, so the least direct gap has nearly the same slope.", "The integral of the spin density's size, which is 0.29 μB per atom, changes by −0.03% when squeezed and by +0.02% when stretched, so d ln m/d ln V is 0.01.", "The remaining notes are on the crystal's structure and ground state.", "The crystal lies 7 meV per atom above another structure of this formula, one built by analogy with a form of ZnNiGeO₄, in space group P4_122."]}, "run_times": {"this_property": ["r²SCAN+U relaxation in a fixed cell, 6 runs (28 atoms, 144 k-points, spin-polarised): from 32 s to 49 s (both of those: 4 steps) on 16 vCPUs (AMD EPYC), summing to 4.0 min.", "r²SCAN+U single point with band energies, 3 runs (28 atoms, 144 k-points, bands at 47 k-points, spin-polarised): 29 to 37 s each on 16 vCPUs (AMD EPYC), summing to 96 s.", "Together these used 89 vCPU-minutes."]}}